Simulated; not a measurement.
{"formula": "Pt2Ge", "space_group": "P-62m", "property": "surface energy and work function", "of": {"face": "(1 1 -2 1)", "terminations": ["2 Ge, with 2 Pt at 0.30 Å beneath it as cut", "Ge, with Pt at 0.16 Å beneath it as cut"]}, "method": {"name": "r²SCAN on a slab", "program": "dft", "known_error": "In our r²SCAN tests, work functions were 0.2 eV too low on average and up to 0.7 (37 faces of 16 crystals), and five elements' mean surface energies within 21% of measurement; compounds' are untested."}, "notes": ["The surface stress is rough: in our test on one face of a metal, it went from 0.8 to 1.9 N/m with the mesh and the thickness.", "The cut breaks 21.1 Pt–Ge (2.43 to 2.76 Å) and 15.8 Pt–Pt (2.89 to 2.90 Å) bonds per nm², for the two new faces together.", "The slab's two sides differ, so its energy and stress are their means, and any pair of numbers is in the order of the terminations.", "The slab is bare and stoichiometric. A learned potential (PET-OMat) chose its cut and starting positions, from which r²SCAN relaxed it, with its middle held. A reconstruction may have been missed, and no other thickness was tried.", "The values leave out spin–orbit coupling.", "The remaining notes are on the crystal's structure and ground state.", "A real form can lie above another if it is made at high pressure or temperature. DFT can also misrank two forms, as r²SCAN puts rutile above anatase, and hcp Co above bcc."], "caution": "Some of these results are doubtful; see the notes after them.", "structure": {"cell": {"a": 6.724, "c": 3.558}, "sites": [["Pt", "3f", 0.3782, 0, 0], ["Pt", "3g", 0.7171, 0, 0.5], ["Ge", "1a", 0, 0, 0], ["Ge", "2d", "1/3", "2/3", 0.5]], "relaxed_in": "r²SCAN", "starting_structure": "a calculated one from the Materials Project", "slab": {"atoms": 45, "thickness_A": 12.2, "surface_cell": {"a": 7.61, "b": 7.61, "gamma": 99.9}}}, "values": {"mean_surface_energy_J_per_m2": 1.22, "work_function_eV": [5.18, 5.14], "mean_tensile_surface_stress_averaged_over_directions_N_per_m": 3.2, "outer_atoms_move_out_from_slab_middle_A": [{"Ge": -0.2}, {"Ge": -0.04}]}, "ground_state": {"method": "r²SCAN", "program": "dft", "energy_above_hull_meV_per_atom": 69, "magnetic_order": "none"}, "notes_on_the_results": {"notes": ["Another cut of this face, which the learned potential puts about as low or lower, wasn't calculated to the end or failed a check.", "The remaining notes are on the crystal's structure and ground state.", "The crystal lies 69 meV per atom above another structure of this formula, one built by analogy with a form of Pt₂Si, in space group I4/mmm."]}, "run_times": {"this_property": ["The learned potential PET-OMat, first guess at the structure, which DFT may not use (9 atoms): 8 s on 4 vCPUs (Intel Xeon).", "The learned potential PET-OMat, screening and relaxations of candidate slabs, 3 runs (at most 112 atoms): from 67 s (1 face) to 11 min (12 faces) on 16 vCPUs, summing to 14 min.", "r²SCAN relaxation in a fixed cell, 4 runs (cell with vacuum): from 72 s (27 atoms, 66 k-points, 5 steps) to 5.3 min (90 atoms, 15 k-points, 6 steps) on 16 vCPUs (AMD EPYC), summing to 11 min.", "r²SCAN single point, 6 runs: from 59 s (18 atoms, 855 k-points) to 4.7 min (90 atoms, 32 k-points, cell with vacuum) on 16 vCPUs (AMD EPYC), summing to 13 min.", "r²SCAN single point, 2 runs (9 atoms, 1,728 k-points): 2.3 min each on 4 vCPUs (AMD EPYC).", "Together these used 11 vCPU-hours.", "These runs were for 4 cuts of its faces together."]}}